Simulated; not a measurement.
{"series": "On MgF₂(110), one Mg atom takes one OiPr after another", "what_changes": "their number", "about": "These values are gathered from the members' own records, and the series may have further members that aren't given here. A pair of members is compared in the methods that have both. The methods disagree on it if two put it in opposite orders, each by more than any stated margin, and it's otherwise too close to tell if one is within that margin. Signs are counted likewise. A percentage is null where the mean size is within the margin. Agreement between methods doesn't show that they're right.", "quantities": [{"quantity": "the energy to take up the last ligand from its acid, in eV", "methods_and_checks": ["A model of a step in thermal atomic layer etching. Materials and reagents are varied systematically, so this pair needn't be a known or workable etch. Each value is the energy of its equation's right side less the left, so a large positive one is a very unfavourable step. What isn't in square brackets is a gas. Each gas is the one written molecule, though some would condense or form dimers, as those of Al and Ga do strongly. Plane-wave PAW DFT, with no zero-point terms. Learned potentials proposed the structures, r²SCAN+rVV10 converged them, and any other method is a single point on those. RPBE has no dispersion term, so can put a state that dispersion binds, as it does a large adsorbed molecule, far too high. This sort missed our check against the temperatures at which chlorosilanes and TiCl₄ begin to etch fluoride powders, which tests only an order. Over 17 cases, the energy of an atom's whole removal from one flat face in r²SCAN+rVV10 put 28 of 38 like pairs (74%) in the measured order, where the mark was 75% and chance gives 50%. Those cases rest on seven slabs, and no other ligand or sort of surface was tested. With two or more ligands on the atom, one search alone can miss a far lower form. "], "members": [{"member": "1", "note": "[surface] + iPrOH → [Mg with 1 OiPr] + HF. OiPr is isopropoxide.", "r²SCAN+rVV10": 0.34, "HSE06-D3(BJ)": 0.27, "rev-vdW-DF2": 0.41, "RPBE": 1.13, "ωB97M-V": 0.29}, {"member": "2", "note": "[Mg with 1 OiPr] + iPrOH → [Mg with 2 OiPr] + HF. OiPr is isopropoxide. By a learned potential, the surface with 2 OiPr on its Mg atom and 2 F fewer is metastable by about 0.8 eV.", "r²SCAN+rVV10": 1.23, "HSE06-D3(BJ)": 1.14, "rev-vdW-DF2": 1.22, "RPBE": 1.91, "ωB97M-V": 1.16}], "agreement": {"margin": 0.03, "all methods but RPBE": {"on_each_member's_sign": {"agree": 2, "disagree": 0}, "on_each_pair's_order": {"agree": 1, "disagree": 0}}, "all methods": {"on_each_member's_sign": {"agree": 2, "disagree": 0}, "on_each_pair's_order": {"agree": 1, "disagree": 0}}, "HSE06-D3(BJ) against r²SCAN+rVV10": {"on_each_member's_sign": {"agree": 2, "disagree": 0}, "on_each_pair's_order": {"agree": 1, "disagree": 0}, "mean_difference": -0.08, "mean_absolute_difference_as_percent_of_the_mean_size": 10.2, "mean_absolute_difference_in_changes_between_members_as_percent_of_their_mean_size": 2.2}, "rev-vdW-DF2 against r²SCAN+rVV10": {"on_each_member's_sign": {"agree": 2, "disagree": 0}, "on_each_pair's_order": {"agree": 1, "disagree": 0}, "mean_difference": 0.03, "mean_absolute_difference_as_percent_of_the_mean_size": 5.1, "mean_absolute_difference_in_changes_between_members_as_percent_of_their_mean_size": 9.0}, "ωB97M-V against r²SCAN+rVV10": {"on_each_member's_sign": {"agree": 2, "disagree": 0}, "on_each_pair's_order": {"agree": 1, "disagree": 0}, "mean_difference": -0.06, "mean_absolute_difference_as_percent_of_the_mean_size": 7.6, "mean_absolute_difference_in_changes_between_members_as_percent_of_their_mean_size": 2.2}, "RPBE against r²SCAN+rVV10": {"on_each_member's_sign": {"agree": 2, "disagree": 0}, "on_each_pair's_order": {"agree": 1, "disagree": 0}, "mean_difference": 0.735, "mean_absolute_difference_as_percent_of_the_mean_size": 93.6, "mean_absolute_difference_in_changes_between_members_as_percent_of_their_mean_size": 12.4}}}, {"quantity": "the energy for the atom to leave with its ligands, in eV", "methods_and_checks": ["A model of a step in thermal atomic layer etching. Materials and reagents are varied systematically, so this pair needn't be a known or workable etch. Each value is the energy of its equation's right side less the left, so a large positive one is a very unfavourable step. What isn't in square brackets is a gas. Each gas is the one written molecule, though some would condense or form dimers, as those of Al and Ga do strongly. Plane-wave PAW DFT, with no zero-point terms. Learned potentials proposed the structures, r²SCAN+rVV10 converged them, and any other method is a single point on those. RPBE has no dispersion term, so can put a state that dispersion binds, as it does a large adsorbed molecule, far too high. This sort missed our check against the temperatures at which chlorosilanes and TiCl₄ begin to etch fluoride powders, which tests only an order. Over 17 cases, the energy of an atom's whole removal from one flat face in r²SCAN+rVV10 put 28 of 38 like pairs (74%) in the measured order, where the mark was 75% and chance gives 50%. Those cases rest on seven slabs, and no other ligand or sort of surface was tested. With two or more ligands on the atom, one search alone can miss a far lower form. "], "members": [{"member": "1", "note": "[Mg with 1 OiPr] → [vacancy] + MgF(OiPr). In r²SCAN+rVV10 the vacancy can heal by 1.0 eV.", "r²SCAN+rVV10": 6.52, "HSE06-D3(BJ)": 6.3, "rev-vdW-DF2": 5.67, "RPBE": 3.95, "ωB97M-V": 6.31}, {"member": "2", "note": "[Mg with 2 OiPr] → [vacancy] + Mg(OiPr)₂. By a learned potential, the surface with 2 OiPr on its Mg atom and 2 F fewer is metastable by about 0.8 eV. In r²SCAN+rVV10 the vacancy can heal by 1.0 eV.", "r²SCAN+rVV10": 5.97, "HSE06-D3(BJ)": 5.8, "rev-vdW-DF2": 5.13, "RPBE": 2.78, "ωB97M-V": 5.82}], "agreement": {"margin": 0.03, "all methods but RPBE": {"on_each_member's_sign": {"agree": 2, "disagree": 0}, "on_each_pair's_order": {"agree": 1, "disagree": 0}}, "all methods": {"on_each_member's_sign": {"agree": 2, "disagree": 0}, "on_each_pair's_order": {"agree": 1, "disagree": 0}}, "HSE06-D3(BJ) against r²SCAN+rVV10": {"on_each_member's_sign": {"agree": 2, "disagree": 0}, "on_each_pair's_order": {"agree": 1, "disagree": 0}, "mean_difference": -0.195, "mean_absolute_difference_as_percent_of_the_mean_size": 3.1, "mean_absolute_difference_in_changes_between_members_as_percent_of_their_mean_size": 9.1}, "rev-vdW-DF2 against r²SCAN+rVV10": {"on_each_member's_sign": {"agree": 2, "disagree": 0}, "on_each_pair's_order": {"agree": 1, "disagree": 0}, "mean_difference": -0.845, "mean_absolute_difference_as_percent_of_the_mean_size": 13.5, "mean_absolute_difference_in_changes_between_members_as_percent_of_their_mean_size": 1.8}, "ωB97M-V against r²SCAN+rVV10": {"on_each_member's_sign": {"agree": 2, "disagree": 0}, "on_each_pair's_order": {"agree": 1, "disagree": 0}, "mean_difference": -0.18, "mean_absolute_difference_as_percent_of_the_mean_size": 2.9, "mean_absolute_difference_in_changes_between_members_as_percent_of_their_mean_size": 10.9}, "RPBE against r²SCAN+rVV10": {"on_each_member's_sign": {"agree": 2, "disagree": 0}, "on_each_pair's_order": {"agree": 1, "disagree": 0}, "mean_difference": -2.88, "mean_absolute_difference_as_percent_of_the_mean_size": 46.1, "mean_absolute_difference_in_changes_between_members_as_percent_of_their_mean_size": 112.7}}}, {"quantity": "the energy of the whole removal from this site, in eV", "methods_and_checks": ["A model of a step in thermal atomic layer etching. Materials and reagents are varied systematically, so this pair needn't be a known or workable etch. Each value is the energy of its equation's right side less the left, so a large positive one is a very unfavourable step. What isn't in square brackets is a gas. Each gas is the one written molecule, though some would condense or form dimers, as those of Al and Ga do strongly. Plane-wave PAW DFT, with no zero-point terms. Learned potentials proposed the structures, r²SCAN+rVV10 converged them, and any other method is a single point on those. RPBE has no dispersion term, so can put a state that dispersion binds, as it does a large adsorbed molecule, far too high. This sort missed our check against the temperatures at which chlorosilanes and TiCl₄ begin to etch fluoride powders, which tests only an order. Over 17 cases, the energy of an atom's whole removal from one flat face in r²SCAN+rVV10 put 28 of 38 like pairs (74%) in the measured order, where the mark was 75% and chance gives 50%. Those cases rest on seven slabs, and no other ligand or sort of surface was tested. With two or more ligands on the atom, one search alone can miss a far lower form. "], "members": [{"member": "1", "note": "[surface] + iPrOH → [vacancy] + MgF(OiPr) + HF. In r²SCAN+rVV10 the vacancy can heal by 1.0 eV.", "r²SCAN+rVV10": 6.86, "HSE06-D3(BJ)": 6.57, "rev-vdW-DF2": 6.08, "RPBE": 5.08, "ωB97M-V": 6.6}, {"member": "2", "note": "[surface] + 2 iPrOH → [vacancy] + Mg(OiPr)₂ + 2 HF. In r²SCAN+rVV10 the vacancy can heal by 1.0 eV.", "r²SCAN+rVV10": 7.54, "HSE06-D3(BJ)": 7.22, "rev-vdW-DF2": 6.75, "RPBE": 5.81, "ωB97M-V": 7.27}], "agreement": {"margin": 0.03, "all methods but RPBE": {"on_each_member's_sign": {"agree": 2, "disagree": 0}, "on_each_pair's_order": {"agree": 1, "disagree": 0}}, "all methods": {"on_each_member's_sign": {"agree": 2, "disagree": 0}, "on_each_pair's_order": {"agree": 1, "disagree": 0}}, "HSE06-D3(BJ) against r²SCAN+rVV10": {"on_each_member's_sign": {"agree": 2, "disagree": 0}, "on_each_pair's_order": {"agree": 1, "disagree": 0}, "mean_difference": -0.305, "mean_absolute_difference_as_percent_of_the_mean_size": 4.2, "mean_absolute_difference_in_changes_between_members_as_percent_of_their_mean_size": 4.4}, "rev-vdW-DF2 against r²SCAN+rVV10": {"on_each_member's_sign": {"agree": 2, "disagree": 0}, "on_each_pair's_order": {"agree": 1, "disagree": 0}, "mean_difference": -0.785, "mean_absolute_difference_as_percent_of_the_mean_size": 10.9, "mean_absolute_difference_in_changes_between_members_as_percent_of_their_mean_size": 1.5}, "ωB97M-V against r²SCAN+rVV10": {"on_each_member's_sign": {"agree": 2, "disagree": 0}, "on_each_pair's_order": {"agree": 1, "disagree": 0}, "mean_difference": -0.265, "mean_absolute_difference_as_percent_of_the_mean_size": 3.7, "mean_absolute_difference_in_changes_between_members_as_percent_of_their_mean_size": 1.5}, "RPBE against r²SCAN+rVV10": {"on_each_member's_sign": {"agree": 2, "disagree": 0}, "on_each_pair's_order": {"agree": 1, "disagree": 0}, "mean_difference": -1.76, "mean_absolute_difference_as_percent_of_the_mean_size": 24.4, "mean_absolute_difference_in_changes_between_members_as_percent_of_their_mean_size": 7.4}}}, {"quantity": "the energy of the whole removal from the bulk crystal, in eV", "methods_and_checks": ["A model of a step in thermal atomic layer etching. Materials and reagents are varied systematically, so this pair needn't be a known or workable etch. Each value is the energy of its equation's right side less the left, so a large positive one is a very unfavourable step. What isn't in square brackets is a gas. Each gas is the one written molecule, though some would condense or form dimers, as those of Al and Ga do strongly. Plane-wave PAW DFT, with no zero-point terms. Learned potentials proposed the structures, r²SCAN+rVV10 converged them, and any other method is a single point on those. RPBE has no dispersion term, so can put a state that dispersion binds, as it does a large adsorbed molecule, far too high. This sort missed our check against the temperatures at which chlorosilanes and TiCl₄ begin to etch fluoride powders, which tests only an order. Over 17 cases, the energy of an atom's whole removal from one flat face in r²SCAN+rVV10 put 28 of 38 like pairs (74%) in the measured order, where the mark was 75% and chance gives 50%. Those cases rest on seven slabs, and no other ligand or sort of surface was tested. With two or more ligands on the atom, one search alone can miss a far lower form. "], "members": [{"member": "1", "note": "[Mg's share of the crystal] + iPrOH → MgF(OiPr) + HF.", "r²SCAN+rVV10": 5.03, "HSE06-D3(BJ)": 4.85, "rev-vdW-DF2": 4.47, "RPBE": 3.75, "ωB97M-V": 4.82}, {"member": "2", "note": "[Mg's share of the crystal] + 2 iPrOH → Mg(OiPr)₂ + 2 HF.", "r²SCAN+rVV10": 5.7, "HSE06-D3(BJ)": 5.5, "rev-vdW-DF2": 5.15, "RPBE": 4.48, "ωB97M-V": 5.49}], "agreement": {"margin": 0.03, "all methods but RPBE": {"on_each_member's_sign": {"agree": 2, "disagree": 0}, "on_each_pair's_order": {"agree": 1, "disagree": 0}}, "all methods": {"on_each_member's_sign": {"agree": 2, "disagree": 0}, "on_each_pair's_order": {"agree": 1, "disagree": 0}}, "HSE06-D3(BJ) against r²SCAN+rVV10": {"on_each_member's_sign": {"agree": 2, "disagree": 0}, "on_each_pair's_order": {"agree": 1, "disagree": 0}, "mean_difference": -0.19, "mean_absolute_difference_as_percent_of_the_mean_size": 3.5, "mean_absolute_difference_in_changes_between_members_as_percent_of_their_mean_size": 3.0}, "rev-vdW-DF2 against r²SCAN+rVV10": {"on_each_member's_sign": {"agree": 2, "disagree": 0}, "on_each_pair's_order": {"agree": 1, "disagree": 0}, "mean_difference": -0.555, "mean_absolute_difference_as_percent_of_the_mean_size": 10.3, "mean_absolute_difference_in_changes_between_members_as_percent_of_their_mean_size": 1.5}, "ωB97M-V against r²SCAN+rVV10": {"on_each_member's_sign": {"agree": 2, "disagree": 0}, "on_each_pair's_order": {"agree": 1, "disagree": 0}, "mean_difference": -0.21, "mean_absolute_difference_as_percent_of_the_mean_size": 3.9, "mean_absolute_difference_in_changes_between_members_as_percent_of_their_mean_size": 0.0}, "RPBE against r²SCAN+rVV10": {"on_each_member's_sign": {"agree": 2, "disagree": 0}, "on_each_pair's_order": {"agree": 1, "disagree": 0}, "mean_difference": -1.25, "mean_absolute_difference_as_percent_of_the_mean_size": 23.3, "mean_absolute_difference_in_changes_between_members_as_percent_of_their_mean_size": 9.0}}}]}